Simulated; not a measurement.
{"formula": "Sr2FeSbO6", "space_group": "C2/m", "property": "infrared spectrum", "method": {"name": "r²SCAN+U (U = 2.5 eV on Fe), from the harmonic vibrations at Γ and the Born charges, with those charges from Berry phases, and with the electronic permittivity in HSE06", "program": "dft", "known_error": "In our tests of r²SCAN on 200 measured infrared and Raman lines of 41 crystals, half of the frequencies were within 1.6% and nine in ten within 7%, soft ones worst, but no intensity was compared with a measurement; none of those tests was on a magnet."}, "notes": ["In our tests HSE06's electronic permittivity was 5% below the measured one in MnO, and 7 to 25% below PBEsol+U's in four oxides.", "By symmetry, the optical modes are 7Ag + 5Bg, seen in Raman spectra alone; and 6Au + 9Bu, seen in infrared spectra alone.", "Only a few kinds of bond are examined in naming a mode's motion, so it may also stretch others.", "The magnetic order has less symmetry than the atoms, and the modes are averaged over its domains, so any splitting that it causes is left out.", "The lines are at their harmonic, transverse frequencies. Stability away from Γ wasn't calculated. Intensities are areas, averaged over directions and for a mole of the formula as it's written. A relative one has the largest as 100, and is null where symmetry forbids the line. Brackets give the direction of the field that is absorbed. Only the main shares of the kinetic energy are given.", "The values leave out spin–orbit coupling.", "The remaining notes are on the crystal's structure and ground state.", "In our tests on oxides, the gap in r²SCAN with a U missed measured ones by 0.5 eV on average, and was about as often too wide as too narrow.", "r²SCAN+U can choose the wrong magnetic order, or give one to a crystal that really has none."], "caution": "Some of these results are doubtful; see the notes after them.", "structure": {"cell": {"a": 9.705, "b": 5.601, "c": 5.637, "beta": 125.49}, "sites": [["Sr", "4i", 0.2501, 0, 0.7476], ["Fe", "2a", 0, 0, 0], ["Sb", "2d", 0, 0.5, 0.5], ["O", "4i", 0.2522, 0, 0.2009], ["O", "8j", 0.0269, 0.2519, 0.2795]], "relaxed_in": "r²SCAN+U (U = 2.5 eV on Fe)", "starting_structure": "a calculated one from the Materials Project"}, "values": {"infrared_active_lines": 15, "strongest_line_cm-1": 256, "its_intensity_km_per_mol": 1374, "total_intensity_km_per_mol": 9342, "highest_polar_longitudinal_frequency_cm-1": 752, "lines": [{"frequency_cm-1": 49, "symmetry": "Bg", "relative_intensity": null, "raman_active": true, "kinetic_energy": "O 100%"}, {"frequency_cm-1": 58, "symmetry": "Bg", "relative_intensity": null, "raman_active": true, "kinetic_energy": "O 96%"}, {"frequency_cm-1": 136, "symmetry": "Bg", "relative_intensity": null, "raman_active": true, "kinetic_energy": "Sr 95%"}, {"frequency_cm-1": 137, "symmetry": "Au (∥ b)", "relative_intensity": 32, "raman_active": false, "kinetic_energy": "Sr 58%, O 25%"}, {"frequency_cm-1": 139, "symmetry": "Ag", "relative_intensity": null, "raman_active": true, "kinetic_energy": "Sr 100%"}, {"frequency_cm-1": 142, "symmetry": "Ag", "relative_intensity": null, "raman_active": true, "kinetic_energy": "Sr 75%, O 25%"}, {"frequency_cm-1": 146, "symmetry": "Bu (⊥ b)", "relative_intensity": 25, "raman_active": false, "kinetic_energy": "Sr 60%, O 19%, Sb 16%"}, {"frequency_cm-1": 164, "symmetry": "Bu (⊥ b)", "relative_intensity": 17, "raman_active": false, "kinetic_energy": "Sr 60%, Sb 19%"}, {"frequency_cm-1": 181, "symmetry": "Ag", "relative_intensity": null, "raman_active": true, "kinetic_energy": "O 75%, Sr 25%"}, {"frequency_cm-1": 238, "symmetry": "Au (∥ b)", "relative_intensity": 20, "raman_active": false, "kinetic_energy": "O 81%"}, {"frequency_cm-1": 252, "symmetry": "Bu (⊥ b)", "relative_intensity": 98, "raman_active": false, "kinetic_energy": "Fe 56%, O 40%"}, {"frequency_cm-1": 254, "symmetry": "Au (∥ b)", "relative_intensity": 69, "raman_active": false, "kinetic_energy": "O 66%, Fe 33%"}, {"frequency_cm-1": 256, "symmetry": "Bu (⊥ b)", "relative_intensity": 100, "raman_active": false, "kinetic_energy": "Fe 54%, O 43%"}, {"frequency_cm-1": 264, "symmetry": "Au (∥ b)", "relative_intensity": 7, "raman_active": false, "kinetic_energy": "O 91%"}, {"frequency_cm-1": 298, "symmetry": "Bu (⊥ b)", "relative_intensity": 2, "raman_active": false, "kinetic_energy": "O 87%"}, {"frequency_cm-1": 330, "symmetry": "Au (∥ b)", "relative_intensity": 13, "raman_active": false, "kinetic_energy": "Sb 50%, Fe 27%, O 23%"}, {"frequency_cm-1": 336, "symmetry": "Bu (⊥ b)", "relative_intensity": 22, "raman_active": false, "kinetic_energy": "Sb 48%, O 26%, Fe 25%"}, {"frequency_cm-1": 343, "symmetry": "Bu (⊥ b)", "relative_intensity": 36, "raman_active": false, "kinetic_energy": "Sb 42%, O 38%, Fe 20%"}, {"frequency_cm-1": 391, "symmetry": "Bg", "relative_intensity": null, "raman_active": true, "kinetic_energy": "O 99%"}, {"frequency_cm-1": 400, "symmetry": "Ag", "relative_intensity": null, "raman_active": true, "kinetic_energy": "O 100%"}, {"frequency_cm-1": 413, "symmetry": "Ag", "relative_intensity": null, "raman_active": true, "kinetic_energy": "O 100%"}, {"frequency_cm-1": 519, "symmetry": "Bg", "relative_intensity": null, "raman_active": true, "kinetic_energy": "O 100%", "motion": "stretches Sb–O and Fe–O"}, {"frequency_cm-1": 522, "symmetry": "Ag", "relative_intensity": null, "raman_active": true, "kinetic_energy": "O 100%", "motion": "stretches Sb–O and Fe–O"}, {"frequency_cm-1": 618, "symmetry": "Au (∥ b)", "relative_intensity": 83, "raman_active": false, "kinetic_energy": "O 94%", "motion": "stretches Sb–O and Fe–O"}, {"frequency_cm-1": 625, "symmetry": "Bu (⊥ b)", "relative_intensity": 80, "raman_active": false, "kinetic_energy": "O 95%", "motion": "stretches Sb–O and Fe–O"}, {"frequency_cm-1": 633, "symmetry": "Bu (⊥ b)", "relative_intensity": 75, "raman_active": false, "kinetic_energy": "O 95%", "motion": "stretches Sb–O and Fe–O"}, {"frequency_cm-1": 763, "symmetry": "Ag", "relative_intensity": null, "raman_active": true, "kinetic_energy": "O 100%", "motion": "stretches Sb–O and Fe–O"}]}, "ground_state": {"method": "r²SCAN+U", "program": "dft", "energy_above_hull_meV_per_atom": 0, "magnetic_order": "antiferromagnetic"}, "notes_on_the_results": {"notes": ["The second strongest line, at 252 cm⁻¹, is 98% as strong as the strongest, so a small error could make them change places.", "The Born charges, as means over directions and each element's atoms, are 2.52 for Sr, 4.28 for Fe, 5.33 for Sb and −2.44 for O. A line's dipole needn't follow from the mean Born charges, since their principal values run from −3.61 to −1.81 for O.", "The remaining notes are on the crystal's structure and ground state.", "In its magnetic order, a distortion shifts atoms by up to 0.01 Å, which is averaged out in the structure that is given."]}, "run_times": {"this_property": ["r²SCAN+U finite-difference Γ-point phonons with their ground state (20 atoms, 64 k-points, spin-polarised): 11 min on 16 vCPUs (Intel Xeon).", "r²SCAN+U single point with Berry-phase polarisation, 31 runs (20 atoms, 100 k-points, spin-polarised): 23 to 66 s each on 16 vCPUs (Intel Xeon), summing to 25 min.", "HSE06 single point (20 atoms, 24 k-points, spin-polarised): 54 s on 16 vCPUs (Intel Xeon).", "HSE06 DFPT permittivity and Born charges with their ground state (20 atoms, 24 k-points, further k-points of its own for the field's response, spin-polarised): 6.7 min on 32 vCPUs (Intel Xeon).", "Together these used 14 vCPU-hours."]}}